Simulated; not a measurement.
{"formula": "C5H11MnNO6", "space_group": "Cc", "property": "surface energy and band edges", "of": {"face": "(1 1 -1)", "terminations": ["O, with HO2 at 0.12 Å, O at 0.22 Å and H at 0.37 Å beneath it as cut", "H, with H at 0.35 Å and H at 0.48 Å beneath it as cut"]}, "method": {"name": "r²SCAN+U+rVV10 (U = 1.7 eV on Mn) on a slab", "program": "dft"}, "notes": ["The cut breaks 2.7 Mn–O (2.16 to 2.20 Å) bonds per nm², besides 2.7 H···O (1.76 to 1.77 Å) hydrogen bonds, for the two new faces together.", "The slab's two sides differ, so its energy and stress are their means, and any pair of numbers is in the order of the terminations.", "With a U, the d or f electrons at a face may have several states, and no other was sought.", "The slab is bare and stoichiometric. A learned potential (PET-OMat) chose its cut.", "The remaining notes are on the crystal's structure and ground state.", "In our tests on oxides of divalent Mn or Ni, the gap in r²SCAN with a U was mostly too narrow, by up to 1.8 eV.", "r²SCAN+U+rVV10 can choose the wrong magnetic order, or give one to a crystal that really has none."], "caution": "Some of these results are doubtful; see the notes after them.", "values": {"mean_surface_energy_J_per_m2": null, "ionisation_energy_eV": null, "electron_affinity_eV": null}, "structure": {"cell": {"a": 14.338, "b": 8.313, "c": 8.728, "beta": 121.8}, "sites": [["N", "4a", 0.0039, 0.1976, 0.0073], ["H", "4a", 0.0116, 0.3926, 0.8612], ["H", "4a", 0.0631, 0.2072, 0.8339], ["H", "4a", 0.0535, 0.336, 0.5186], ["H", "4a", 0.114, 0.3622, 0.199], ["H", "4a", 0.1129, 0.1676, 0.2863], ["H", "4a", 0.1766, 0.1968, 0.1595], ["H", "4a", 0.2701, 0.0425, 1.0295], ["H", "4a", 0.2964, 0.4369, 0.4468], ["H", "4a", 0.4179, 0.2626, 0.2275], ["H", "4a", 0.4418, 0.2531, 0.5212], ["H", "4a", 0.4914, 0.4265, 0.49], ["Mn", "4a", 0.3025, 0.2514, 0.7679], ["C", "4a", 0.0544, 0.2031, 0.5201], ["C", "4a", 0.1094, 0.2331, 0.1755], ["C", "4a", 0.2655, 0.4752, 0.005], ["C", "4a", 0.3298, 0.0281, 0.514], ["C", "4a", 0.4984, 0.2368, 0.3451], ["O", "4a", 0.1448, 0.1317, 0.6037], ["O", "4a", 0.2515, 0.3331, 0.948], ["O", "4a", 0.2467, 0.4752, 0.622], ["O", "4a", 0.3572, 0.1644, 0.5899], ["O", "4a", 0.3663, 0.03, 0.9237], ["O", "4a", 0.4629, 0.3682, 0.9358]], "relaxed_in": "r²SCAN+U+rVV10 (U = 1.7 eV on Mn)", "starting_structure": "a measured one from the Crystallography Open Database", "slab": {"atoms": 144, "thickness_A": 18.0, "surface_cell": {"a": 8.29, "b": 8.88, "gamma": 90.9}}}, "ground_state": {"method": "r²SCAN+U+rVV10", "program": "dft", "energy_above_hull_meV_per_atom": 120, "magnetic_order": "antiferromagnetic"}, "notes_on_the_results": {"notes": ["As cut, the slab has an electric field inside, from a polar cut or from charge that passes between its sides, and it wasn't relaxed. Another termination of this face needn't have one. Such a field tilts a slab's levels, and makes its energy depend on its thickness. So its figures are unreliable, and none is given as a value.", "The remaining notes are on the crystal's structure and ground state.", "In rougher runs, whose k-points may differ, another magnetic order lies only 2.3 meV per Mn above the one that is given, and has a gap in r²SCAN+U+rVV10 that is about 0.4 eV narrower."], "on_the_method": {"known_error": "None applies, since it gives no value."}}, "run_times": {"this_property": ["The learned potential PET-OMat, first guess at the structure, which DFT may not use (48 atoms): 16 s on 4 vCPUs (AMD EPYC).", "The learned potential PET-OMat, screening and relaxations of candidate slabs, 8 runs: from 12 s (at most 96 atoms) to 18 min (at most 200 atoms, 7 faces) on 16 vCPUs, summing to 65 min.", "r²SCAN+U+rVV10 single point, 20 runs (spin-polarised): from 15 s (48 atoms, 36 k-points) to 28 min (144 atoms, 49 k-points, cell with vacuum) on 16 vCPUs (AMD EPYC), summing to 76 min.", "r²SCAN+U+rVV10 single point with band energies (48 atoms, 16 k-points, bands at 1 k-point, spin-polarised): 14 s on 16 vCPUs (AMD EPYC).", "HSE06 single point with band energies (48 atoms, 16 k-points, bands at 3 k-points, spin-polarised): 75 s on 16 vCPUs (AMD EPYC).", "Together these used 38 vCPU-hours.", "These runs were for 9 cuts of its faces together."]}}